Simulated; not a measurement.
{"formula": "Pb5S2Br6", "space_group": "C2/m", "property": "relaxed structure and formation energy", "method": {"name": "r²SCAN+rVV10", "program": "dft", "known_error": "On compounds with a large volume per atom in our tests, it missed measured formation enthalpies by 0.06 eV per atom and volumes by 1.7% on average. Its competing phases and elements may have used any of our builds. Put on one zero, their energies agreed within 0.13 meV per atom in nine of ten, but about one magnetic run in fifty ended in another state."}, "notes": ["The values with spin–orbit coupling rest on a further run, with no atom moved. All the others leave it out. In our tests on four compounds of Pb, formation energies lay 0.12 eV per atom below measured enthalpies on average without the coupling, and 0.03 below with it.", "The hull is built from a list of measured and predicted phases of these elements, in the same method. Most of those were relaxed by a learned potential and then loosely by DFT, which in a few left the potential's cell as it was.", "Without spin–orbit coupling, which lowers free atoms of Tl, Pb, Bi and Po, the cohesive energy is too high.", "A label such as Pb1 counts that element's sites, in the structure's order.", "The formation energy is relative to fcc Pb, orthorhombic S₈ and solid Br₂.", "Our list of phases has no other structure of this formula, so none was compared.", "Without spin–orbit coupling, the gap in r²SCAN+rVV10 of a halide of Tl or Pb is typically about 10% too narrow.", "With spin–orbit coupling a gap in r²SCAN+rVV10 is usually too narrow, so it needn't be nearer the real one than the gap without."], "caution": "Some of these results are doubtful; see the notes after them.", "values": {"formation_energy_eV_per_atom": -0.926, "energy_above_hull_meV_per_atom": 14, "cohesive_energy_eV_per_atom": 3.28, "band_gap_eV": 2.05, "gap_is_direct": false, "least_direct_gap_eV": 2.14, "density_g_per_cm3": 6.5, "volume_Å3_per_atom": 31.05, "magnetic_order": "none", "formation_energy_with_spin_orbit_eV_per_atom": -0.83, "band_gap_with_spin_orbit_eV": 1.73, "least_direct_gap_with_spin_orbit_eV": 1.8, "dimensions_of_bonding": 3, "is_polar": false, "nearest_neighbours_Å": {"Pb–S": 2.71, "Pb–Br": 3.0}, "neighbours": {"Pb1": "6 Br (2 at 3.00 and 4 at 3.02 Å) [PbBr₆ octahedron]", "Pb2": "3 S at 2.74 Å and 5 Br (2 at 3.56, 2 at 3.63 and 1 at 3.65 Å) [distorted PbS₃ trigonal pyramid]", "Pb3": "1 S at 2.71 Å and 6 Br (2 at 3.07, 2 at 3.11 and 2 at 3.46 Å)", "S": "4 Pb (1 at 2.71 and 3 at 2.74 Å)", "Br1": "3 Pb (1 at 3.00 and 2 at 3.07 Å)", "Br2": "4 Pb (2 at 3.02 and 2 at 3.46 Å, the nearest two 90° apart)", "Br3": "6 Pb (2 at 3.11, 2 at 3.56 and 2 at 3.63 Å, the nearest two 87° apart)"}, "shortest_distances_of_other_pairs_Å": {"Pb–Pb": 3.68}, "lowest_mixture_of_other_formulas": [{"formula": "Pb3SBr4", "space_group": "P2_1/m", "share_of_atoms": 0.923, "formation_energy_eV_per_atom": -0.962, "structure_is_by_analogy": true}, {"formula": "PbS", "space_group": "Fm-3m", "share_of_atoms": 0.077, "formation_energy_eV_per_atom": -0.671, "structure_is_from": "the Materials Project"}], "energy_above_that_mixture_meV_per_atom": 14}, "structure": {"cell": {"a": 13.662, "b": 4.271, "c": 14.028, "beta": 99.52}, "sites": [["Pb", "2a", 0, 0, 0], ["Pb", "4i", 0.1193, 0, 0.4555], ["Pb", "4i", 0.2099, 0, 0.7722], ["S", "4i", 0.2792, 0, 0.6017], ["Br", "4i", 0.1268, 0, 0.1966], ["Br", "4i", 0.3659, 0, 0.06], ["Br", "4i", 0.4242, 0, 0.3467]], "relaxed_in": "r²SCAN+rVV10", "before_relaxation": {"source": "a calculated one, made by putting other elements into a structure from the Materials Project or the Crystallography Open Database and relaxing it with the learned potential PET-OMat", "space_group": "C2/m", "cell": {"a": 14.403, "b": 4.354, "c": 14.551, "beta": 100.36}, "sites": [["Pb", "2a", 0, 0, 0], ["Pb", "4i", 0.1268, 0, 0.4651], ["Pb", "4i", 0.204, 0, 0.7608], ["S", "4i", 0.2848, 0, 0.6029], ["Br", "4i", 0.1496, 0, 0.1817], ["Br", "4i", 0.3909, 0, 0.0813], ["Br", "4i", 0.4217, 0, 0.3622]]}}, "notes_on_the_results": {"notes": ["DFT reaches this structure both by itself and after a learned potential has taken the relaxation's first steps. No distortion of lower symmetry was looked for, except any that an order of spins or orbitals brings, so the crystal may be unstable against one.", "The crystal's relaxation moved far from the starting structure.", "Through its 6 Br, Pb1 shares edges with 4 Pb, and corners with 10 Pb (Pb–Br–Pb 115 to 153°). Through its 3 S and 5 Br, Pb2 shares faces with 4 Pb, edges with 7 Pb, and corners with 5 Pb. Through its 1 S and 6 Br, Pb3 shares faces with 3 Pb, edges with 4 Pb, and corners with 8 Pb.", "No moments survive from a start with parallel spins.", "The band gap is indirect, from a point near k = (0.03, 0.14, −0.5) to the zone-boundary point k = (1, 0, 0). The least direct gap lies at the zone-boundary point k = (1, 0, 0). Here k is in the reciprocal axes of the conventional cell."]}, "run_times": {"relaxation_and_ground_state": ["r²SCAN+rVV10 single point, 3 runs (13 atoms): from 5 s (25 k-points) to 20 s (24 k-points, spin-polarised) on 4 vCPUs (Intel Xeon), summing to 42 s.", "r²SCAN+rVV10 relaxation, 2 runs (13 atoms): 14 s (25 k-points, 7 steps) and 22 s (24 k-points, 10 steps) on 4 vCPUs (AMD EPYC).", "r²SCAN+rVV10 relaxation (13 atoms, 108 k-points, 2 steps): 3 s on one H100 GPU.", "r²SCAN+rVV10 single point with band energies, 2 runs (13 atoms, 24 k-points): 6 s (bands at 19 k-points) and 8 s (bands at 64 k-points) on 16 vCPUs.", "r²SCAN+rVV10+SOC single point with band energies (13 atoms, 25 k-points, bands at 10 k-points): 11 s on 16 vCPUs (Intel Xeon).", "r²SCAN+rVV10+SOC single point with band energies (13 atoms, 25 k-points, with a search for the band edges over many further k-points): 3 s on one H100 GPU.", "Together these used 12 vCPU-minutes and 6 s of an H100."]}}